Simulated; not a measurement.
{"formula": "C18H16N2S4", "space_group": "P2_1/c", "property": "relaxed structure and formation energy", "method": {"name": "r²SCAN+rVV10", "program": "dft", "known_error": "On molecular and organic crystals with hydrogen in our tests, none with a Hubbard U, it put 14 formation energies 0.1 eV per atom below their measured enthalpies, and made volumes 5% too small, on average. Its competing phases and elements may have used any of our builds. Put on one zero, their energies agreed within 0.13 meV per atom in nine of ten, but about one magnetic run in fifty ended in another state."}, "notes": ["The hull is built from a list of measured and predicted phases of these elements, in the same method. Most of those were relaxed by a learned potential and then loosely by DFT, which in a few left the potential's cell as it was.", "The formation energy leaves out zero-point energy, which matters with so much hydrogen.", "The cohesive energy is relative to free atoms, and not to free molecules.", "An organic compound can lie far above the hull and still keep, since its bonds change only over high barriers.", "The groups are judged by their atoms' distances, and leave out bonds to metals.", "A label such as C1 counts that element's sites, in the structure's order.", "The formation energy is relative to graphite, H₂ molecules, N₂ molecules and orthorhombic S₈.", "Our list of phases has no other structure of this formula, so none was compared.", "In a crystal of molecules, the gap in r²SCAN+rVV10 was typically 35 to 45% narrower than by G₀W₀ in our tests."], "values": {"formation_energy_eV_per_atom": -0.004, "energy_above_hull_meV_per_atom": 171, "cohesive_energy_eV_per_atom": 4.95, "band_gap_eV": 3.38, "gap_is_direct": false, "least_direct_gap_eV": 3.44, "density_g_per_cm3": 1.58, "volume_Å3_per_atom": 10.19, "magnetic_order": "none", "covalent_groups_of_non_metals_per_formula_unit": {"C18H16N2S4": 1}, "dimensions_of_bonding": 0, "is_polar": false, "nearest_neighbours_Å": {"C–H": 1.08, "C–N": 1.3, "C–C": 1.39, "C–S": 1.73}, "neighbours": {"C1": "2 H at 1.09 Å (108° apart) and 2 C at 1.52 and 1.53 Å (C–C–C 111°)", "C2, C4, C6 and C9": "1 H at 1.08 to 1.09 Å and 2 C at 1.39 to 1.40 Å (C–C–C 118 to 121°)", "C3": "2 H at 1.09 Å (108° apart), 1 C at 1.52 Å and 1 S at 1.82 Å (C–C–S 115°)", "C5": "1 N at 1.38 Å and 2 C at 1.40 and 1.41 Å", "C7": "1 N at 1.30 Å and 2 S at 1.74 and 1.76 Å", "C8": "2 C at 1.39 and 1.41 Å (122° apart) and 1 S at 1.73 Å", "H1, H2, H3, H4, H5, H6, H7 and H8": "1 C at 1.08 to 1.09 Å", "N": "2 C at 1.30 and 1.38 Å (111° apart)", "S1 and S2": "2 C at 1.73 to 1.82 Å (89 to 101° apart)"}, "lowest_mixture_of_other_formulas": [{"formula": "C", "share_of_atoms": 0.4}, {"formula": "(NH4)2S5", "space_group": "P2_1/c", "share_of_atoms": 0.281, "formation_energy_eV_per_atom": -0.3, "structure_is_from": "the Materials Project"}, {"formula": "CH4", "space_group": "I-43m", "share_of_atoms": 0.25, "formation_energy_eV_per_atom": -0.258, "structure_is_from": "the Materials Project"}, {"formula": "(NH4)2S", "space_group": "Fm-3m", "share_of_atoms": 0.069, "formation_energy_eV_per_atom": -0.377, "structure_is_from": "OQMD"}], "energy_above_that_mixture_meV_per_atom": 171}, "structure": {"cell": {"a": 10.74, "b": 4.801, "c": 16.396, "beta": 105.43}, "sites": [["C", "4e", 0.0658, 0.072, 0.0094], ["C", "4e", 0.1165, 0.6659, 0.7374], ["C", "4e", 0.1603, 0.5989, 0.4758], ["C", "4e", 0.1514, 0.6331, 0.1869], ["C", "4e", 0.2128, 0.5398, 0.8009], ["C", "4e", 0.2804, 0.557, 0.1977], ["C", "4e", 0.3014, 0.222, 0.4113], ["C", "4e", 0.343, 0.6184, 0.8113], ["C", "4e", 0.3779, 0.6809, 0.2603], ["H", "4e", 0.0159, 0.6113, 0.7285], ["H", "4e", 0.0553, 0.2219, 0.4799], ["H", "4e", 0.0758, 0.5314, 0.1389], ["H", "4e", 0.1039, 0.1, 0.0778], ["H", "4e", 0.1256, 0.6317, 0.4077], ["H", "4e", 0.1771, 0.6976, 0.0068], ["H", "4e", 0.3046, 0.1024, 0.6575], ["H", "4e", 0.4779, 0.6198, 0.2701], ["N", "4e", 0.1927, 0.1528, 0.3586], ["S", "4e", 0.3212, 0.0501, 0.9961], ["S", "4e", 0.4408, 0.0646, 0.395]], "relaxed_in": "r²SCAN+rVV10", "before_relaxation": {"source": "a measured one from the Crystallography Open Database", "space_group": "P2_1/c", "cell": {"a": 10.907, "b": 4.9, "c": 16.767, "beta": 104.87}, "sites": [["C", "4e", 0.0638, 0.0721, 0.0081], ["C", "4e", 0.1222, 0.657, 0.7404], ["C", "4e", 0.1585, 0.588, 0.4751], ["C", "4e", 0.1583, 0.6501, 0.1911], ["C", "4e", 0.2144, 0.536, 0.8027], ["C", "4e", 0.2841, 0.5802, 0.2022], ["C", "4e", 0.2973, 0.219, 0.4108], ["C", "4e", 0.3418, 0.6086, 0.8135], ["C", "4e", 0.3773, 0.6982, 0.2629], ["H", "4e", 0.038, 0.611, 0.7346], ["H", "4e", 0.0532, 0.25, 0.4809], ["H", "4e", 0.095, 0.566, 0.1505], ["H", "4e", 0.098, 0.102, 0.0672], ["H", "4e", 0.126, 0.621, 0.4156], ["H", "4e", 0.175, 0.744, 0.0024], ["H", "4e", 0.302, 0.046, 0.6684], ["H", "4e", 0.4603, 0.647, 0.2728], ["N", "4e", 0.192, 0.1533, 0.3598], ["S", "4e", 0.3155, 0.0591, 0.9946], ["S", "4e", 0.4356, 0.069, 0.3957]]}}, "measured": ["Measured at an unlisted temperature: a = 10.907 Å, b = 4.900 Å, c = 16.767 Å and β = 104.87° (Acta Crystallographica E, 2003; COD 2202121). The relaxed volume is 5.9% smaller. In the measured cell, the relaxed fractional coordinates put every atom but H within 0.14 Å of its measured place, and every H within 0.34 Å. A measured place of H is often rough, above all where it was found with X-rays, which hardly see H and put it too near the atom that it is bonded to."], "notes_on_the_results": {"notes": ["DFT reaches this structure both by itself and after a learned potential has taken the relaxation's first steps. No distortion of lower symmetry was looked for, except any that an order of spins or orbitals brings, so the crystal may be unstable against one.", "Its volume ends 6% smaller than in the measured structure from which it began. The calculation leaves out thermal and zero-point expansion.", "The strongest bonds, judged by their lengths, form separate C₁₈H₁₆N₂S₄ groups, and the shortest contact between those is H–H at 2.27 Å. Between atoms other than H it is C–N at 3.35 Å.", "No moments survive from a start with parallel spins.", "The band gap is indirect, from a point near k = (0.5, 0.44, 0) to Γ. The least direct gap lies at a point near k = (0, 0.48, 0). Here k is in the reciprocal axes of the conventional cell."]}, "run_times": {"relaxation_and_ground_state": ["The learned potential PET-MAD, first guess at the structure, which DFT may not use (80 atoms): 23 s on 4 vCPUs (Intel Xeon).", "r²SCAN+rVV10 single point, 2 runs (80 atoms, 15 k-points, spin-polarised): 12 to 15 s each on 16 vCPUs (AMD EPYC).", "r²SCAN+rVV10 relaxation, 4 runs (80 atoms): from 14 s (8 k-points, 6 steps) to 31 s (48 k-points, 2 steps) on 16 vCPUs, summing to 92 s.", "r²SCAN+rVV10 single point with band energies, 5 runs (80 atoms, 16 k-points): from 8 s (bands at 9 k-points) to 22 s (bands at 38 k-points) on 16 vCPUs (AMD EPYC), summing to 80 s.", "Together these used 55 vCPU-minutes."]}}